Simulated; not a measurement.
{"formula": "AlV3O9", "space_group": "C2/c", "property": "surface energy and band edges", "of": {"face": "(1 0 -1)", "terminations": ["O, with O at 0.73 Å beneath it as cut", "O, with O at 1.01 Å beneath it as cut"]}, "method": {"name": "r²SCAN on a slab, with HSE06 for the band edges that are marked so", "program": "dft", "known_error": "In our tests on ten faces, ionisation energies were on average 0.4 eV off in HSE06 and 0.8 in r²SCAN, and up to 1.1 and 1.7 too low (MgO), and seven faces' affinities 0.3 and 0.4 eV off on average, and up to 0.9 and 1.2; the surface energy is untested."}, "notes": ["The band edges are the crystal's own, and leave out the face's states in the gap, which either side may hold.", "The cut isn't flat, but goes round some atoms.", "The cut breaks 5.1 Al–O (1.90 to 1.92 Å) and 2.6 V–O (1.76 Å) bonds per nm², for the two new faces together.", "The slab's two sides differ, so its energy and stress are their means, and any pair of numbers is in the order of the terminations.", "The slab is bare and stoichiometric. A learned potential (PET-OMat) chose its cut and starting positions, from which r²SCAN relaxed it, with its middle held. A reconstruction may have been missed.", "The remaining notes are on the crystal's structure and ground state.", "In our tests on thirteen oxides of pentavalent V, the gap in r²SCAN was from 13% narrower than the measured one to 30% wider, and more often wider."], "caution": "Some of these results are doubtful; see the notes after them.", "structure": {"cell": {"a": 13.834, "b": 6.854, "c": 9.838, "beta": 125.85}, "sites": [["Al", "4c", 0.25, 0.25, 0], ["V", "4e", 0, 0.4858, 0.25], ["V", "8f", 0.1248, 0.1031, 0.1823], ["O", "4a", 0, 0, 0], ["O", "8f", 0.0734, 0.3337, 0.1939], ["O", "8f", 0.1033, 0.3762, 0.9076], ["O", "8f", 0.1693, 0.0355, 0.8476], ["O", "8f", 0.2333, 0.1294, 0.1586]], "relaxed_in": "r²SCAN", "starting_structure": "a calculated one from the Alexandria database", "slab": {"atoms": 130, "thickness_A": 24.3, "surface_cell": {"a": 6.85, "b": 11.35, "gamma": 90.0}}}, "values": {"mean_surface_energy_J_per_m2": 0.54, "ionisation_energy_eV": [9.27, 9.71], "electron_affinity_eV": [6.53, 6.97], "ionisation_energy_hse06_eV": [10.09, 10.52], "electron_affinity_hse06_eV": [6.19, 6.62], "filled_surface_states_above_valence_top_eV": 0.7, "mean_tensile_surface_stress_averaged_over_directions_N_per_m": 0.0, "outer_atoms_move_out_from_slab_middle_A": [{"O": 0.27}, {"O": -0.49}]}, "ground_state": {"method": "r²SCAN", "program": "dft", "energy_above_hull_meV_per_atom": 7, "magnetic_order": "none"}, "notes_on_the_results": {"notes": ["Relaxing moves O atoms by up to 2.6 Å, so the values are of a face that has rearranged, and may no longer end as it was cut.", "The surface stress isn't converged with thickness: a thinner slab gives 0.4 N/m."]}, "run_times": {"this_property": ["The learned potential PET-OMat, first guess at the structure, which DFT may not use (26 atoms): 9 s on 4 vCPUs (Intel Xeon).", "The learned potential PET-OMat, screening and relaxations of candidate slabs, 5 runs: from 3.9 min (at most 128 atoms, 1 face) to 15 min (at most 128 atoms, 13 faces) on 16 vCPUs, summing to 40 min.", "r²SCAN single point, 13 runs: from 15 s (52 atoms, 24 k-points) to 7.9 min (130 atoms, 35 k-points, cell with vacuum) on 16 vCPUs, summing to 17 min.", "r²SCAN single point, 4 runs: from 15 s (26 atoms, 30 k-points) to 37 s (52 atoms, 4 k-points, cell with vacuum) on 4 vCPUs (AMD EPYC), summing to 91 s.", "r²SCAN relaxation in a fixed cell, 6 runs (6 k-points, cell with vacuum): from 29 s (52 atoms, 8 steps) to 2.5 min (130 atoms, 8 steps) on 16 vCPUs (AMD EPYC), summing to 7.9 min.", "r²SCAN single point with band energies, 3 runs (cell with vacuum): from 53 s (78 atoms, 9 k-points, bands at 14 k-points) to 2.5 min (156 atoms, 6 k-points, bands at 17 k-points) on 16 vCPUs (AMD EPYC), summing to 5.6 min.", "r²SCAN single point with band energies, 2 runs (26 atoms, bands at 1 k-point): 12 s (3×3×3 k-mesh) and 13 s (30 k-points) on 4 vCPUs (AMD EPYC).", "HSE06 single point with band energies (26 atoms, 30 k-points, bands at 2 k-points): 99 s on 16 vCPUs (Intel Xeon).", "HSE06 single point, 3 runs (cell with vacuum): from 60 s (52 atoms, 4 k-points) to 2.5 min (104 atoms, 2 k-points) on 16 vCPUs, summing to 5.8 min.", "Together these used 21 vCPU-hours.", "These runs were for 4 cuts of its faces together."]}}